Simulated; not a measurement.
{"material": "amorphous As₄₀S₃₅Te₂₅", "family": "infrared chalcogenide glasses", "design": {"base": "As", "second": "Te", "second_percent": 25, "third": "S", "third_percent": 35, "fourth": null, "fourth_percent": 0}, "nominal_atomic_percent": {"As": 40.0, "S": 35.0, "Te": 25.0}, "method": "One cell of this glass, which learned potentials quenched from the melt and DFT then relaxed. One cell's values scatter about the glass's. The melts were cooled under a load, which was chosen to bring six trial glasses near their measured densities. So fast a quench leaves more disorder than a real glass has, and the composition may really crystallise or unmix. VASP then calculated the cells in r²SCAN+rVV10 at one k-point, without spin. A cell counts as relaxed if no force is over 0.15 eV/Å. A learned potential proposes how the ions follow a strain or a field, and directions in which it slides are pinned. That can leave one cell's modulus a fifth too high. The moduli are Voigt's averages, an upper bound. Neighbours are counted within 0.4 Å of the sum of their covalent radii but not across four-membered rings, and their means are over the atoms. The mean bond length averages each kind of bond's median. The formation energy is from the elements' crystals and molecules, whose runs had their own cutoff and k-meshes, with no correction. The electrons' responses are plain r²SCAN's. The spectrum is of independent electrons on a finer mesh, with the empty bands raised by HSE06's shift. Tauc's line is fitted where α is 100,000 to 400,000 per cm. The index is at 1550 nm, from that spectrum alone. The index leaves out the defects' absorption, below the Tauc gap or under 0.25 eV in r²SCAN. A nearly gapless cell's index can be a fifth from the others'.", "check_against_measurements": {"summary": "Against measurements on chalcogenide films and glasses, this method's mean error, and its root-mean-square error in a change, were: density 3% low and 4% (32 cases, and 1 with no value); Young's modulus 14% low and 20% (32 cases); index 7% high and 11% (18 cases); dielectric constant κ 4% high and 24% (8 cases, and 2 with no value); Tauc gap 22% low and 29% (27 cases). Over amorphous materials of all sorts, they were 1% high and 2% for 50 bond lengths, and 1% high and 13% for 53 coordination numbers. Between like materials the Tauc gap did no better than predicting no change. There were too few cases to judge dielectric constant κ. No formation energy or thermal conductivity was compared.", "properties": {"density": {"bar": "met", "least_change_taken_as_resolved": "10%"}, "Young's modulus": {"bar": "missed, with an error in a change of 20%, against a bar of 13% and 44% for predicting no change", "least_change_taken_as_resolved": "22%"}, "refractive index": {"bar": "missed, with an error in a change of 11%, against a bar of 3.5% and 22% for predicting no change", "least_change_taken_as_resolved": "13%"}, "mean bond length": {"bar": "missed, with an error in a change of 2.7% among films, against a bar of 2% and 22% for predicting no change", "least_change_taken_as_resolved": "4%"}, "mean coordination number": {"bar": "missed, with an error in a change of 13% (15% among films), against a bar of 10% and 69% for predicting no change", "least_change_taken_as_resolved": "17%"}}, "failed": {"Tauc gap, between like materials": "an error in a change of 29%, against a bar of 9% and 24% for predicting no change"}}, "atoms_in_the_cell": {"As": 40, "S": 35, "Te": 25}, "density_g_per_cm3": 4.133, "youngs_modulus_gpa": 16.48, "mean_coordination": 2.42, "mean_bond_length_angstrom": 2.434, "formation_energy_ev_per_atom": 0.009, "static_dielectric_constant": 12.387, "refractive_index": 3.109, "tauc_gap_ev": 1.081, "bulk_modulus_gpa": 14.622, "shear_modulus_gpa": 6.28, "electronic_dielectric_constant": 8.97, "hse06_gap_between_levels_at_gamma_ev": 1.283, "failures": [], "structure_from_the_learned_potential": {"cubic_cell_side_angstrom": 14.233, "positions_angstrom": {"As": [[12.801, 8.802, 1.76], [10.279, 3.77, 3.825], [9.136, 3.129, 14.209], [13.207, 9.323, 11.586], [9.302, 12.931, 8.707], [13.509, 1.775, 3.969], [10.406, 8.416, 9.998], [4.946, 3.939, 0.047], [14.05, 13.518, 13.079], [11.871, 2.9, 5.528], [8.272, 9.569, 9.457], [7.823, 2.769, 11.073], [2.201, 10.577, 10.27], [1.292, 10.906, 3.647], [5.348, 7.325, 4.754], [12.726, 14.105, 6.589], [8.319, 10.203, 0.591], [5.548, 2.048, 3.253], [12.53, 2.253, 0.385], [13.69, 4.073, 12.135], [6.835, 13.314, 1.982], [5.936, 7.471, 9.679], [3.888, 13.806, 9.772], [1.77, 6.399, 10.185], [2.214, 14.109, 2.803], [10.064, 5.438, 11.71], [6.146, 7.229, 13.526], [6.941, 10.595, 12.701], [0.332, 3.165, 6.953], [12.827, 7.766, 5.081], [13.454, 8.287, 8.437], [8.457, 12.965, 3.84], [7.434, 10.7, 4.121], [5.27, 9.869, 7.021], [7.105, 13.868, 11.334], [1.669, 2.835, 0.083], [5.89, 4.762, 7.137], [12.157, 0.484, 10.71], [6.267, 6.978, 1.78], [13.598, 3.563, 2.265]], "S": [[9.59, 7.629, 11.983], [1.107, 13.11, 4.487], [10.312, 5.092, 13.994], [7.623, 7.77, 8.184], [10.813, 0.98, 6.043], [4.67, 5.219, 5.283], [4.237, 7.285, 2.758], [8.971, 10.864, 7.734], [0.083, 0.74, 11.311], [3.065, 4.086, 1.328], [7.862, 4.984, 11.398], [4.782, 9.392, 9.177], [13.615, 0.345, 0.877], [9.702, 2.179, 12.212], [3.811, 8.586, 5.863], [1.69, 3.853, 12.293], [11.983, 4.987, 2.891], [6.052, 13.086, 9.507], [1.74, 11.451, 8.199], [4.59, 5.738, 12.936], [4.675, 5.867, 8.713], [1.452, 7.962, 8.591], [6.603, 10.209, 2.082], [0.036, 11.155, 10.75], [6.905, 1.295, 1.566], [1.202, 2.441, 5.003], [12.783, 6.602, 7.022], [11.835, 13.362, 12.466], [10.47, 1.811, 1.262], [6.162, 12.664, 13.029], [6.457, 4.746, 1.535], [11.194, 10.293, 10.92], [13.89, 1.221, 7.976], [9.015, 12.578, 10.923], [3.173, 12.342, 11.342]], "Te": [[4.446, 1.538, 11.551], [9.529, 7.309, 2.882], [2.403, 11.868, 1.456], [12.025, 12.651, 8.77], [8.852, 2.28, 8.686], [7.373, 2.169, 5.221], [7.241, 13.814, 6.118], [2.994, 0.62, 13.695], [10.32, 4.511, 8.097], [4.676, 9.383, 13.32], [4.631, 2.41, 7.423], [13.324, 6.329, 13.486], [9.83, 9.619, 4.205], [13.097, 10.473, 14.023], [13.435, 9.975, 6.36], [13.705, 5.15, 9.776], [12.919, 11.065, 3.158], [2.353, 3.24, 8.701], [3.762, 12.06, 7.021], [4.537, 14.004, 4.067], [9.226, 12.629, 0.862], [1.409, 7.578, 12.598], [0.946, 6.753, 4.368], [9.436, 5.731, 5.416], [1.142, 8.205, 2.033]]}}, "structure_relaxed_by_dft": {"cubic_cell_side_angstrom": 14.32, "positions_angstrom": {"As": [[13.059, 8.771, 1.655], [10.3, 3.799, 3.854], [9.19, 3.129, 14.217], [13.23, 9.455, 11.731], [9.327, 13.02, 8.762], [13.497, 1.707, 4.043], [10.558, 8.437, 10.023], [4.961, 3.992, 14.216], [14.09, 13.58, 13.172], [11.846, 2.893, 5.585], [8.384, 9.554, 9.5], [7.814, 2.849, 11.171], [2.18, 10.624, 10.408], [1.353, 10.936, 3.629], [5.468, 7.398, 4.79], [12.758, 0.022, 6.75], [8.473, 10.267, 0.6], [5.622, 2.028, 3.246], [12.601, 2.292, 0.44], [13.765, 4.158, 12.213], [6.933, 13.369, 2.025], [5.98, 7.503, 9.707], [3.896, 13.856, 9.92], [1.734, 6.392, 10.227], [2.166, 14.164, 2.826], [10.142, 5.447, 11.789], [6.175, 7.287, 13.522], [7.068, 10.665, 12.774], [0.278, 3.265, 7.035], [12.957, 8.039, 5.026], [13.641, 8.25, 8.411], [8.508, 13.041, 3.938], [7.43, 10.76, 4.154], [5.34, 9.9, 7.045], [7.16, 13.96, 11.431], [1.624, 2.918, 0.014], [5.904, 4.81, 7.133], [12.171, 0.439, 10.817], [6.414, 6.965, 1.662], [13.666, 3.538, 2.385]], "S": [[9.791, 7.668, 12.037], [1.179, 13.108, 4.546], [10.376, 5.097, 14.076], [7.679, 7.784, 8.222], [10.775, 0.968, 6.133], [4.69, 5.328, 5.276], [4.47, 7.379, 2.731], [8.964, 10.951, 7.794], [0.01, 0.732, 11.408], [3.094, 4.084, 1.226], [7.926, 5.083, 11.453], [4.82, 9.416, 9.199], [13.687, 0.36, 0.863], [9.759, 2.239, 12.204], [3.886, 8.666, 5.827], [1.691, 3.868, 12.271], [12.067, 4.99, 2.968], [6.058, 13.15, 9.626], [1.819, 11.43, 8.29], [4.564, 5.814, 12.958], [4.736, 5.832, 8.809], [1.569, 7.857, 8.551], [6.737, 10.254, 2.08], [0.028, 11.255, 10.864], [7.044, 1.276, 1.618], [1.094, 2.274, 5.179], [12.987, 6.702, 6.926], [11.864, 13.4, 12.571], [10.517, 1.872, 1.243], [6.28, 12.733, 13.14], [6.485, 4.74, 1.388], [11.23, 10.376, 10.922], [13.665, 1.489, 8.199], [9.044, 12.651, 10.987], [3.238, 12.351, 11.478]], "Te": [[4.472, 1.463, 11.749], [9.652, 7.456, 2.954], [2.406, 11.876, 1.449], [12.082, 12.746, 8.821], [8.776, 2.314, 8.748], [7.379, 2.146, 5.281], [7.24, 13.868, 6.194], [2.845, 0.616, 13.784], [10.323, 4.483, 8.124], [4.777, 9.486, 13.367], [4.607, 2.476, 7.255], [13.566, 6.34, 13.703], [9.841, 9.687, 4.417], [12.759, 10.55, 14.106], [13.594, 10.103, 6.49], [13.676, 5.305, 9.869], [13.025, 10.914, 3.244], [2.386, 3.17, 8.691], [3.866, 12.084, 7.209], [4.515, 14.134, 4.087], [9.3, 12.723, 0.92], [1.41, 7.733, 12.655], [0.927, 6.953, 4.266], [9.484, 5.75, 5.471], [1.378, 8.366, 1.911]]}}, "run_times": ["melt and quench on a learned NEP in LAMMPS, and an anneal on PET-MAD-S 1.6, 6 runs (100 atoms): 1,160 to 1,302 s each on 4 vCPUs (AMD EPYC).", "r²SCAN+rVV10 relaxation in VASP, 6 runs (100 atoms): 814 to 1,903 s each on 16 vCPUs (AMD EPYC).", "r²SCAN response to a field in VASP, 2 runs (100 atoms): 1,685 to 3,442 s each on 16 vCPUs (AMD EPYC).", "r²SCAN+rVV10 force constants in VASP, 2 runs (100 atoms): 477 to 671 s each on 16 vCPUs (Intel Xeon).", "r²SCAN+rVV10 elastic constants in VASP, 5 runs (100 atoms): 698 to 1,720 s each on 16 vCPUs (AMD EPYC, Intel Xeon).", "HSE06 levels in VASP, 4 runs (100 atoms): 118 to 469 s each on 16 vCPUs (AMD EPYC, Intel Xeon).", "r²SCAN optical spectrum in VASP, 4 runs (100 atoms): 388 to 653 s each on 16 vCPUs (Intel Xeon).", "r²SCAN response to a field in VASP, with no result, 2 runs: 72 to 79 s each on 16 vCPUs (AMD EPYC)."]}